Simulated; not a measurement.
{"formula": "YMgInGa", "space_group": "Pmmm", "property": "optical response and colour of a metal", "method": {"name": "r²SCAN", "program": "dft", "known_error": "In our tests on 21 metals, its reflectance near 633 nm missed the measured one by 4 percentage points in the median, but by 19 to 28 in copper, TiN and AuAl₂, and in an earlier test by 38 in VN."}, "notes": ["The spectrum is that of independent particles, without local fields or spin–orbit coupling. The free electrons' damping isn't calculated, but taken as 0.1 eV. The transitions between bands are smeared by 0.1 eV, and their lifetimes, which would smooth peaks and dips, are left out.", "A reflectance is a flat surface's at normal incidence, and the colour is that of its mirror reflection in daylight. They and ε are means over polarisations. The film is free-standing and has that mean ε, and the sunlight is AM1.5G. The sphere is far smaller than the wavelength, and a value for a range is a mean over photon energy.", "The lowest plasmon is taken as the first energy at which ε₁ rises through zero with an ε₂ under 2, or under 5 if that zero is sharp. The strongest peak of energy loss can lie far higher. Over 8 eV ε₁ often grazes zero, so the plasmon can be many eV wide, and another zero could have counted. Its energy hasn't been tested against measurement."], "values": {"unscreened_plasma_energy_of_free_electrons_eV": 5.31, "least_unscreened_plasma_energy_over_polarisations_eV": 5.22, "polarisation_of_plasmon_and_onset": "none, as they are those of the mean ε", "lowest_plasmon_eV": 12.98, "interband_onset_eV": null, "reflectance_percent": {"450 nm": 66, "550 nm": 68, "633 nm": 67, "650 nm": 67}, "permittivity_at_633_nm": {"ε1": -11, "ε2": 33}, "interband_ε2": {"0.5 eV": 24, "0.75 eV": 22, "1 eV": 19, "1.25 eV": 24, "1.5 eV": 39, "2 eV": 31, "3 eV": 10, "5 eV": 8.2}, "plasmonic_quality_−ε1/ε2_at_633_nm": 0.35, "colour_CIELAB": {"L*": 86, "a*": -1, "b*": 2, "C*": 2}, "sunlight_absorbed_by_an_opaque_piece_percent": 36, "daylight_through_a_10_nm_film_percent": 16, "width_of_hyperbolic_range_eV": 0.0, "absorption_of_a_small_sphere_in_water_um2_per_um3": {"400 to 700 nm": 14, "700 to 1350 nm": 4.1}, "mean_interband_ε2_from_800_to_2500_nm": 25}, "structure": {"cell": {"a": 4.346, "b": 4.447, "c": 4.577}, "sites": [["Y", "1a", 0, 0, 0], ["Mg", "1g", 0, 0.5, 0.5], ["In", "1d", 0.5, 0, 0.5], ["Ga", "1f", 0.5, 0.5, 0]], "relaxed_in": "r²SCAN", "starting_structure": "a calculated one from the Alexandria database"}, "ground_state": {"method": "r²SCAN", "program": "dft", "energy_above_hull_meV_per_atom": 58, "magnetic_order": "none"}, "notes_on_the_results": {"notes": ["The free electrons' plasma energy is 5.31 eV (5.4 along a, 5.4 along b and 5.2 along c). The mean ε₁ first rises through zero at 1.04 eV, but with an ε₂ of 21 that is too damped to count as a plasmon. The lowest zero that is sharp, or has little loss, is the plasmon at 12.98 eV.", "Up to 8 eV, the mean ε₂ of the transitions between bands has a local peak of 43 at 1.6 eV. It is already over 1 at 0.3 eV, the lowest energy that is looked at, so no onset is given. A clear window, in which it stays under 1 just above the plasmon, is looked for only where the plasmon lies under 5 eV.", "At 633 nm, depending on the polarisation, it reflects 63% along a, 67% along b and 72% along c, a contrast of 9 points.", "The absorption of a small sphere of it in water has no strong, clear peak between 0.5 and 5 eV, but rises to 66 μm² per μm³ by 5 eV. The sphere's plasmon needs ε₁ near −3.5 and a small ε₂.", "From 0.95 eV to 1.19 eV, ε₁ is negative for one polarisation and positive for another. But to count as hyperbolic it has to be larger in size than ε₂ in both, and no such range is 0.05 eV wide. Within that stretch it comes nearest at 1.05 eV, where ε is −8.0 + 22i along a, 3.2 + 20i along b and 7.3 + 21i along c."]}, "run_times": {"this_property": ["r²SCAN single point with independent-particle optics (4 atoms, 686 k-points, 56 bands, k·p interpolation between the k-points): 47 s on 4 vCPUs (AMD EPYC)."]}}